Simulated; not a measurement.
{"formula": "Y2Pd4Ga5", "space_group": "Fmmm", "property": "relaxed structure and formation energy", "method": {"name": "r²SCAN", "program": "dft", "known_error": "On alloys and other crystals with few anions or none in our tests, it missed measured formation enthalpies by 0.05 eV per atom and volumes by 1.5% on average. Its competing phases and elements may have used any of our builds. Put on one zero, their energies agreed within 0.13 meV per atom in nine of ten, but about one magnetic run in fifty ended in another state."}, "notes": ["A learned potential took the relaxation's first steps, and DFT finished it. No distortion of lower symmetry was looked for, except any that an order of spins or orbitals brings, so the crystal may be unstable against one.", "The hull is built from a list of measured and predicted phases of these elements, in the same method. Most of those were relaxed by a learned potential and then loosely by DFT, which in a few left the potential's cell as it was.", "In our tests the cohesive energies of 22 transition metals missed by 0.4 eV per atom on average, and a compound carries its elements' errors in proportion.", "The states at the Fermi level are averaged over about 0.1 eV.", "A label such as Ga1 counts that element's sites, in the structure's order.", "The formation energy is relative to hcp Y (ferromagnetic in r²SCAN, unlike the real metal; the moments lower that metal by about 40 meV per Y atom), fcc Pd (ferromagnetic in r²SCAN, unlike the real metal; the moments lower that metal by about 10 meV per Pd atom) and α-Ga.", "Our list of phases has no other structure of this formula, so none was compared."], "values": {"formation_energy_eV_per_atom": -0.789, "energy_above_hull_meV_per_atom": 34, "cohesive_energy_eV_per_atom": 4.32, "band_gap_eV": 0.0, "states_at_fermi_level_per_eV_per_atom": 0.27, "unenhanced_sommerfeld_coefficient_mJ_per_K2_per_mol_of_atoms": 0.64, "density_g_per_cm3": 7.95, "volume_Å3_per_atom": 18.07, "magnetic_order": "none", "dimensions_of_bonding": 3, "is_polar": false, "nearest_neighbours_Å": {"Pd–Ga": 2.51, "Ga–Ga": 2.63, "Y–Pd": 3.05}, "neighbours": {"Y": "6 Pd (4 at 3.05 and 2 at 3.07 Å) and 10 Ga (8 at 3.34 and 2 at 3.37 Å)", "Pd": "5 Ga (2 at 2.51, 1 at 2.59 and 2 at 2.65 Å), 1 Pd at 2.92 Å and 3 Y (2 at 3.05 and 1 at 3.07 Å)", "Ga1": "4 Pd at 2.59 Å, 4 Ga at 2.63 Å and 4 Y at 3.37 Å [icosahedron]", "Ga2": "4 Ga (2 at 2.63 and 2 at 2.67 Å), 4 Pd at 2.65 Å and 4 Y at 3.34 Å [icosahedron]", "Ga3": "4 Pd at 2.51 Å, 2 Ga at 2.67 Å and 4 Y at 3.34 Å"}, "lowest_mixture_of_other_formulas": [{"formula": "Y2Pd3Ga5", "space_group": "Ibam", "share_of_atoms": 0.707, "formation_energy_eV_per_atom": -0.82, "structure_is_from": "Alexandria"}, {"formula": "YPd3Ga2", "space_group": "P6_3/mmc", "share_of_atoms": 0.182, "formation_energy_eV_per_atom": -0.853, "structure_is_from": "Alexandria"}, {"formula": "YPd6Ga4", "space_group": "P-6m2", "share_of_atoms": 0.111, "formation_energy_eV_per_atom": -0.785, "structure_is_from": "Alexandria"}], "energy_above_that_mixture_meV_per_atom": 34}, "structure": {"cell": {"a": 5.342, "b": 9.071, "c": 16.409}, "sites": [["Y", "8i", 0, 0, 0.3749], ["Pd", "16m", 0, 0.1612, 0.1304], ["Ga", "4a", 0, 0, 0], ["Ga", "8e", 0.25, 0.25, 0], ["Ga", "8f", 0.25, 0.25, 0.25]], "relaxed_in": "r²SCAN", "before_relaxation": {"source": "a calculated one from the Alexandria database", "space_group": "Fmmm", "cell": {"a": 5.385, "b": 9.144, "c": 16.585}, "sites": [["Y", "8i", 0, 0, 0.3765], ["Pd", "16m", 0, 0.1617, 0.1302], ["Ga", "4a", 0, 0, 0], ["Ga", "8e", 0.25, 0.25, 0], ["Ga", "8f", 0.25, 0.25, 0.25]]}}, "notes_on_the_results": {"notes": ["No lower state came from starting with parallel spins."]}, "run_times": {"relaxation_and_ground_state": ["The learned potential PET-MAD, first guess at the structure, which DFT may not use (11 atoms): 17 s on 4 vCPUs (AMD EPYC).", "r²SCAN single point, 5 runs (11 atoms): from 12 s (189 k-points, light settings) to 26 s (448 k-points) on 4 vCPUs (AMD EPYC), summing to 94 s.", "r²SCAN relaxation, 2 runs (11 atoms): 12 s (192 k-points, 5 steps) and 17 s (448 k-points, 4 steps) on 16 vCPUs (AMD EPYC).", "r²SCAN single point with band energies (11 atoms, 240 k-points, bands at 188 k-points): 17 s on 16 vCPUs (AMD EPYC).", "Together these used 20 vCPU-minutes."]}}